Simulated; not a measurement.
{"formula": "U2RuC2", "space_group": "I4/mmm", "property": "Bader charges", "method": {"name": "r²SCAN, with Bader's analysis of the density", "program": "our DFT code", "known_error": "In our tests on over 100 crystals, our DFT code's and VASP's mean charges of an element differed by 0.01 e in the median, and by about 0.3 e at most, in perchlorates, where our DFT code's match a calculation with all the electrons."}, "notes": ["A Bader charge is not an oxidation state: in a salt it's usually smaller, and in an alloy it also counts how the atoms share the space.", "Our own script averages the atoms' charges, and gives any maximum of the density on a bond between two like atoms of a non-metal or metalloid to those atoms.", "Electrons between the atoms, as in an electride, count as an atom's unless the density has a maximum there.", "The values leave out spin–orbit coupling.", "The remaining notes are on the crystal's structure and ground state.", "A partly filled 5f shell has several states in r²SCAN, and a calculation can end in one that is up to 0.1 eV per atom above the lowest, with another gap and another ranking of the magnetic orders. In our tests, r²SCAN's volumes for metals with moments on uranium ran from 4% too small to 7% too large. In our tests against measurement, r²SCAN bound uranium's carbides too weakly, by 0.05 to 0.3 eV per atom, and most where they have least carbon.", "DFT can miss strong correlation in the 5f bands of uranium, so the real states at the Fermi level may be quite different.", "r²SCAN can give a metal moments that are too large, or that the real one lacks, and can choose the wrong order."], "caution": "The crystal's structure or ground state is in some doubt; see the notes after the results.", "values": {"mean_charges_e": {"U": 1.8, "Ru": -0.5, "C": -1.55}, "mean_basin_volumes_Å3": {"U": 17.0, "Ru": 18.4, "C": 11.0}}, "structure": {"cell": {"a": 3.429, "c": 12.67}, "sites": [["U", "4e", 0, 0, 0.3551], ["Ru", "2a", 0, 0, 0], ["C", "4e", 0, 0, 0.1713]], "relaxed_in": "r²SCAN", "starting_structure": "a calculated one from the Materials Project"}, "ground_state": {"method": "r²SCAN", "program": "our DFT code", "energy_above_hull_meV_per_atom": 0, "magnetic_order": "antiferromagnetic"}, "notes_on_the_results": {"notes": ["The remaining notes are on the crystal's structure and ground state.", "The ground state's moments on uranium are the spins alone, without the orbital moments that spin–orbit coupling brings. The real moments on uranium, and their order, may be quite different, and in many such metals they vanish."]}, "run_times": {"this_property": ["Our DFT code, r²SCAN single point with Bader charges (10 atoms, 576 k-points, spin-polarised): 1.7 min on 4 vCPUs (AMD EPYC)."]}}